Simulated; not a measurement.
{"series": "The ions of MH3(NH2), in the gas", "what_changes": "the central atom, M", "about": "These values are gathered from the members' own records, and the series may have further members that aren't given here. A pair of members is compared in the methods that have both. The methods disagree on it if two put it in opposite orders, each by more than any stated margin, and it's otherwise too close to tell if one is within that margin. Signs are counted likewise. A percentage is null where the mean size is within the margin. Agreement between methods doesn't show that they're right.", "quantities": [{"quantity": "the vertical ionisation energy, in eV", "methods_and_checks": ["Single points in PySCF, in a triple-zeta basis with diffuse functions (quadruple zeta for CCSD(T)), on ωB97X-D3(BJ) structures, with a shared spin–orbit shift and, unless the value is vertical, zero-point energy. A member may never have been made. The check that follows covers only the members that are marked as within it. On 58 measured vertical ionisation energies of main-group molecules (all closed-shell, and mostly halides, hydrides and organics), ωB97M-V is off by a mean of 0.14 eV (1.3%), which passes the limit of 3% that was set beforehand, as do its trends."], "members": [{"member": "SiH3(NH2)", "ωB97M-V": 9.99, "PBE0-D3(BJ)": 9.79, "r²SCAN-D4": 9.67, "B2GP-PLYP-D3(BJ)": 9.99, "CCSD(T)": 10.08}, {"member": "GeH3(NH2)", "ωB97M-V": 9.79, "PBE0-D3(BJ)": 9.62, "r²SCAN-D4": 9.51, "B2GP-PLYP-D3(BJ)": 9.78, "CCSD(T)": 9.84}, {"member": "SnH3(NH2)", "ωB97M-V": 9.57, "PBE0-D3(BJ)": 9.39, "r²SCAN-D4": 9.3, "B2GP-PLYP-D3(BJ)": 9.53, "CCSD(T)": 9.6}], "agreement": {"margin": 0.05, "all methods": {"on_each_member's_sign": {"agree": 3, "disagree": 0}, "on_each_pair's_order": {"agree": 3, "disagree": 0}}, "PBE0-D3(BJ) against ωB97M-V": {"on_each_member's_sign": {"agree": 3, "disagree": 0}, "on_each_pair's_order": {"agree": 3, "disagree": 0}, "mean_difference": -0.183, "mean_absolute_difference_as_percent_of_the_mean_size": 1.9, "mean_absolute_difference_in_changes_between_members_as_percent_of_their_mean_size": 7.1}, "r²SCAN-D4 against ωB97M-V": {"on_each_member's_sign": {"agree": 3, "disagree": 0}, "on_each_pair's_order": {"agree": 3, "disagree": 0}, "mean_difference": -0.29, "mean_absolute_difference_as_percent_of_the_mean_size": 3.0, "mean_absolute_difference_in_changes_between_members_as_percent_of_their_mean_size": 11.9}, "B2GP-PLYP-D3(BJ) against ωB97M-V": {"on_each_member's_sign": {"agree": 3, "disagree": 0}, "on_each_pair's_order": {"agree": 3, "disagree": 0}, "mean_difference": -0.0167, "mean_absolute_difference_as_percent_of_the_mean_size": 0.2, "mean_absolute_difference_in_changes_between_members_as_percent_of_their_mean_size": 9.5}, "CCSD(T) against ωB97M-V": {"on_each_member's_sign": {"agree": 3, "disagree": 0}, "on_each_pair's_order": {"agree": 3, "disagree": 0}, "mean_difference": 0.0567, "mean_absolute_difference_as_percent_of_the_mean_size": 0.6, "mean_absolute_difference_in_changes_between_members_as_percent_of_their_mean_size": 14.3}}}, {"quantity": "the adiabatic ionisation energy, in eV", "methods_and_checks": ["Single points in PySCF, in a triple-zeta basis with diffuse functions (quadruple zeta for CCSD(T)), on ωB97X-D3(BJ) structures, with a shared spin–orbit shift and, unless the value is vertical, zero-point energy. A member may never have been made. Each ion has the lowest form that any start reached. Other isomers weren't searched for, and may lie lower. The check that follows covers only the members that are marked as within it. On 34 measured adiabatic ionisation energies of main-group molecules (mostly small hydrides, halides and alkyls, and none of Ga, In, Sn or Zn), ωB97M-V is off by a mean of 0.16 eV (1.6%), which passes the limit of 3% that was set beforehand, as do its trends."], "members": [{"member": "SiH3(NH2)", "ωB97M-V": 9.48, "PBE0-D3(BJ)": 9.34, "r²SCAN-D4": 9.26, "B2GP-PLYP-D3(BJ)": 9.44, "CCSD(T)": 9.53}, {"member": "GeH3(NH2)", "ωB97M-V": 9.06, "PBE0-D3(BJ)": 8.95, "r²SCAN-D4": 8.88, "B2GP-PLYP-D3(BJ)": 9.02, "CCSD(T)": 9.12}, {"member": "SnH3(NH2)", "ωB97M-V": 8.76, "PBE0-D3(BJ)": 8.65, "r²SCAN-D4": 8.59, "B2GP-PLYP-D3(BJ)": 8.72, "CCSD(T)": 8.82}], "agreement": {"margin": 0.05, "all methods": {"on_each_member's_sign": {"agree": 3, "disagree": 0}, "on_each_pair's_order": {"agree": 3, "disagree": 0}}, "PBE0-D3(BJ) against ωB97M-V": {"on_each_member's_sign": {"agree": 3, "disagree": 0}, "on_each_pair's_order": {"agree": 3, "disagree": 0}, "mean_difference": -0.12, "mean_absolute_difference_as_percent_of_the_mean_size": 1.3, "mean_absolute_difference_in_changes_between_members_as_percent_of_their_mean_size": 4.2}, "r²SCAN-D4 against ωB97M-V": {"on_each_member's_sign": {"agree": 3, "disagree": 0}, "on_each_pair's_order": {"agree": 3, "disagree": 0}, "mean_difference": -0.19, "mean_absolute_difference_as_percent_of_the_mean_size": 2.1, "mean_absolute_difference_in_changes_between_members_as_percent_of_their_mean_size": 6.9}, "B2GP-PLYP-D3(BJ) against ωB97M-V": {"on_each_member's_sign": {"agree": 3, "disagree": 0}, "on_each_pair's_order": {"agree": 3, "disagree": 0}, "mean_difference": -0.04, "mean_absolute_difference_as_percent_of_the_mean_size": 0.4, "mean_absolute_difference_in_changes_between_members_as_percent_of_their_mean_size": 0.0}, "CCSD(T) against ωB97M-V": {"on_each_member's_sign": {"agree": 3, "disagree": 0}, "on_each_pair's_order": {"agree": 3, "disagree": 0}, "mean_difference": 0.0567, "mean_absolute_difference_as_percent_of_the_mean_size": 0.6, "mean_absolute_difference_in_changes_between_members_as_percent_of_their_mean_size": 1.4}}}, {"quantity": "the peak of the total cross section for ionisation by electrons, in Å²", "methods_and_checks": ["The binary-encounter-Bethe (BEB) model, on PySCF's Hartree–Fock orbitals with its threshold moved to DFT's ionisation energy, or on G₀W₀'s levels from ωB97X-D3(BJ). Both have core potentials beyond Ne. On 13 measured peak cross sections of main-group molecules (etchants, CO2 and halides of Si, Ga, Ge and Sn), BEB on Hartree–Fock's levels is off by a mean of 1.54 Å² (20.6%), and it misses the limits that were set beforehand (20% in values, 50% in their differences, and 85% of those with the right sign). On those 13, BEB on G₀W₀'s levels is off by 22.7%, and misses the limits too. On 7 more (alcohols, oxides of nitrogen and C2H2), which are too few to judge, the two are off by 12.5% and 20.6%, or 16.1% and 19.5% with a rough value for SiMe4."], "members": [{"member": "SiH3(NH2)", "BEB on Hartree–Fock's levels": 6.85, "BEB on G₀W₀'s levels": 7.24}, {"member": "GeH3(NH2)", "BEB on Hartree–Fock's levels": 7.13, "BEB on G₀W₀'s levels": 7.54}, {"member": "SnH3(NH2)", "BEB on Hartree–Fock's levels": 7.74, "BEB on G₀W₀'s levels": 8.17}], "agreement": {"BEB on G₀W₀'s levels against BEB on Hartree–Fock's levels": {"on_each_member's_sign": {"agree": 3, "disagree": 0}, "on_each_pair's_order": {"agree": 3, "disagree": 0}, "mean_difference": 0.41, "mean_absolute_difference_as_percent_of_the_mean_size": 5.7, "mean_absolute_difference_in_changes_between_members_as_percent_of_their_mean_size": 4.5}}}, {"quantity": "the mean static electronic polarisability, in Å³", "methods_and_checks": ["ωB97M-V without its VV10 term, in PySCF, with all electrons in x2c-TZVPPall and diffuse functions. The polarisability is the electronic part alone, from the dipole in small static fields. The check that follows covers only the members that are marked as within it. On 16 measured polarisabilities (of hydrides, halides, three metallocenes and OsO4), ωB97M-V is off by a mean of 0.31 Å³ (3.6%), which passes the limit of 6% that was set beforehand, as do its trends."], "members": [{"member": "SiH3(NH2)", "ωB97M-V": 5.69}, {"member": "GeH3(NH2)", "ωB97M-V": 6.35}, {"member": "SnH3(NH2)", "ωB97M-V": 7.62}]}]}